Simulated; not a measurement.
{"formula": "HgSe", "space_group": "F-43m", "property": "sound speeds, the Debye temperature, and rough estimates of the thermal conductivity", "method": {"name": "Christoffel's equation for sound, starting from the crystal as relaxed in r²SCAN+D3", "program": "dft", "run_in": "r²SCAN+D3", "by_quantity": ["Debye temperature, longitudinal speed of sound, transverse speed of sound: r²SCAN+D3, from the elastic constants"], "in_general": "The elastic constants, from strained cells in the ground state's own method, give the speeds and the Debye temperature. Cahill's model gives the conductivity of a glass, and Slack's formula a rough one for the crystal, with no scattering calculated and the anharmonicity guessed from Poisson's ratio. In our test on 51 measured crystals, with r²SCAN's elastic constants, Slack's was typically off by a factor of 2.6, either way. The ground state's own program gives the stresses. Our own scripts fit the elastic constants to them, and apply the published formulas."}, "structure": {"cell": {"a": 6.149}, "sites": [["Hg", "4a", 0, 0, 0], ["Se", "4c", 0.25, 0.25, 0.25]], "relaxed_in": "r²SCAN+D3", "starting_structure": "a measured one from the Crystallography Open Database"}, "values": {"longitudinal_sound_speed_of_a_polycrystal_in_km/s": 2.96, "shear_sound_speed_of_a_polycrystal_in_km/s": 1.28, "Debye_mean_of_the_sound_speeds_in_km/s": 1.42, "highest_sound_speed_in_any_direction_in_km/s": 3.17, "lowest_sound_speed_in_any_direction_in_km/s": 0.91, "acoustic_impedance_of_a_polycrystal_in_MRayl": 23.6, "Debye_temperature_from_the_elastic_constants_in_K": 138, "least_lattice_thermal_conductivity_at_300_K_by_Cahill's_model_in_W/(m_K)": 0.32, "lattice_thermal_conductivity_at_300_K_by_Slack's_formula_in_W/(m_K)": null}, "notes_on_the_results": {"notes": ["Sound, from the elastic constants by the DFT code's r²SCAN+D3: in a polycrystal 2.96 km/s lengthwise and 1.28 in shear, from a bulk modulus of 52.6 GPa, a shear modulus of 13.1 GPa and a density of 7.99 g/cm³. Its acoustic impedance is 23.6 MRayl.", "The three waves' speeds in km/s are 2.77, 1.61 and 1.61 along a. Over all directions they range from 0.91 to 3.17.", "Debye temperature: 138 K, from a mean speed of 1.42 km/s, which is over the single crystal's directions and weights the slowest waves most.", "Cahill's model gives 0.32 W/(m K) at 300 K for the conductivity that its lattice would have as a glass, which is roughly the least that it could have.", "In r²SCAN+D3 it is a metal, whose electrons carry and scatter heat, so Slack's estimate is left out."]}, "run_times": {"this_calculation": ["r²SCAN+D3 relaxation in a fixed cell for the elastic constants, 2 runs (2 atoms, 19×19×19 k-mesh, 3 steps): 34 to 38 s each on 16 vCPUs (Intel Xeon)."]}}